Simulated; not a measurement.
{"formula": "Ti2Se", "space_group": "C2/m", "property": "Bader charges", "method": {"name": "r²SCAN, with Bader's analysis of the density", "program": "our DFT code", "known_error": "In our tests on over 100 crystals, our DFT code's and VASP's mean charges of an element differed by 0.01 e in the median, and by about 0.3 e at most, in perchlorates, where our DFT code's match a calculation with all the electrons."}, "notes": ["Sites are numbered by element in the order of the structure's list, and are given only where an element's atoms differ by 0.05 e or more.", "A Bader charge is not an oxidation state: in a salt it's usually smaller, and in an alloy it also counts how the atoms share the space.", "Our own script averages the atoms' charges, and gives any maximum of the density on a bond between two like atoms of a non-metal or metalloid to those atoms.", "Electrons between the atoms, as in an electride, count as an atom's unless the density has a maximum there.", "The remaining notes are on the crystal's structure and ground state.", "r²SCAN can give a metal moments that are too large, or that the real one lacks, and can choose the wrong order."], "caution": "The crystal's structure or ground state is in some doubt; see the notes after the results.", "structure": {"cell": {"a": 13.922, "b": 3.445, "c": 9.168, "beta": 90.38}, "sites": [["Ti", "4i", 0.0812, 0, 0.4128], ["Ti", "4i", 0.2101, 0, 0.1226], ["Ti", "4i", 0.2632, 0, 0.6159], ["Ti", "4i", 0.404, 0, 0.3471], ["Se", "4i", 0.1519, 0, 0.8558], ["Se", "4i", 0.421, 0, 0.7987]], "relaxed_in": "r²SCAN", "starting_structure": "a calculated one from the Alexandria database"}, "values": {"mean_charges_e": {"Ti": 0.66, "Se": -1.31}, "charges_of_unlike_sites_e": {"Ti1": 0.23, "Ti2": 1.17, "Ti3": 0.51, "Ti4": 0.71, "Se1": -1.35, "Se2": -1.27}, "mean_basin_volumes_Å3": {"Ti": 14.2, "Se": 26.6}}, "ground_state": {"method": "r²SCAN", "program": "our DFT code", "energy_above_hull_meV_per_atom": 31, "magnetic_order": "antiferromagnetic", "kind_of_order_is_decided_in_this_method": false}, "notes_on_the_results": {"notes": ["The remaining notes are on the crystal's structure and ground state.", "The crystal lies 31 meV per atom above another structure of this formula, a measured one (COD 8103791) in space group Pnnm.", "The magnetic order is undecided, since the lowest states are too close to rank with confidence.", "In its magnetic order, a distortion strains the crystal by up to 0.3% and shifts atoms by up to 0.02 Å, which is averaged out in the structure that is given."]}, "run_times": {"this_property": ["Our DFT code, r²SCAN single point with Bader charges (24 atoms, 240 k-points, spin-polarised): 3.8 min on 16 vCPUs (AMD EPYC)."]}}